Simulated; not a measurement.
{"formula": "CaRuO3", "space_group": "I4/mcm", "property": "magnetic ordering temperature, exchange couplings and magnons", "method": {"name": "r²SCAN linear response, with a classical Monte Carlo", "program": "The DFT code and UppASD 6.0.2"}, "notes": ["These values belong to the calculated collinear order, which may well not be the real one, and another order would have others.", "The spins are turned slightly, with all the electrons free to relax, and the energy is mapped on E = −Σ J e·e over pairs of unit vectors, so a positive J favours parallel spins.", "The Curie–Weiss temperature is much rougher than an ordering temperature, and can have the wrong sign where couplings compete.", "A coupling's neighbours are the number of such pairs that an atom of its first site has, on average.", "An element's sites are numbered as they come in the structure.", "The remaining notes are on the crystal's structure and ground state.", "Without a U, r²SCAN can turn an insulating oxide or halide with moments into a metal.", "r²SCAN can give a metal moments that are too large, or that the real one lacks, and can choose the wrong order."], "caution": "Some of these results are doubtful; see the notes after them.", "structure": {"cell": {"a": 5.377, "c": 7.907}, "sites": [["Ca", "4b", 0, 0.5, 0.25], ["Ru", "4c", 0, 0, 0], ["O", "4a", 0, 0, 0.25], ["O", "8h", 0.1815, 0.6815, 0]], "relaxed_in": "r²SCAN", "starting_structure": "a calculated one from the Alexandria database"}, "values": {"curie_temperature_K": 553, "mean_field_temperature_K": 791, "curie_weiss_temperature_K": 791, "model_keeps_the_order": true, "magnon_bandwidth_meV": 442, "spin_wave_stiffness_meV_Å2": 443, "exchange_stiffness_pJ_per_m": 6.2, "mean_spins_with_what_they_induce_μB": {"Ru": 2.0}, "chief_couplings": [{"pair": "Ru–Ru", "distance_Å": 3.8, "neighbours": 4, "J_meV": 35.4}, {"pair": "Ru–Ru", "distance_Å": 3.95, "neighbours": 2, "J_meV": 41.0}, {"pair": "Ru–Ru", "distance_Å": 5.38, "neighbours": 4, "J_meV": 1.8}, {"pair": "Ru–Ru", "distance_Å": 5.49, "neighbours": 8, "J_meV": -3.8}, {"pair": "Ru–Ru", "distance_Å": 7.6, "neighbours": 4, "J_meV": 1.6}]}, "measured": ["Measured on CaRuO3 (perovskite, Pnma): Curie-Weiss temperature -125 K (magnetic susceptibility).", "Measured on CaRuO3 (Pnma): Curie-Weiss temperature -168.5 K (from a modified Curie–Weiss fit, on a polycrystal).", "Measured on CaRuO3 (perovskite, Pnma): Curie-Weiss temperature -138 K."], "ground_state": {"method": "r²SCAN", "program": "dft", "energy_above_hull_meV_per_atom": 53, "magnetic_order": "ferromagnetic"}, "notes_on_the_results": {"notes": ["An oxide or a halide without a gap is often a false metal, whose couplings can be far from the real crystal's.", "In this calculation it is a metal. The moments on O1 (0.19 μB) and O2 (0.19 μB) count as induced, and not as spins. Induced moments are by Hirshfeld's partitioning.", "All of one atom's couplings add up to: Ru +205 meV. The model fades them out between 12 and 24 Å, and each sum is of the faded ones, though the chief couplings are given whole.", "In the model this order is stable against every small turn, so no spiral, canting or other order lies lower.", "The magnons are from linear spin-wave theory without anisotropy. Their stiffness is the geometric mean of three principal values that run from 270 to 570 meV Å². The higher magnons would be broadened by the electrons' spin flips.", "The response is on a k-mesh of 729 points, with a smearing of 0.1 eV.", "A metal's distant couplings converge slowly. In our test on 142 metals of up to 16 atoms, by the force theorem, a k-mesh 1.5 times as fine, with the couplings faded out by 36 Å, changed the mean-field temperature by a median 1%. It changed those stiffnesses and magnon speeds that we would give as values by a median 3%, and one in ten by over 14%, and it reversed the order's stability against small turns in 9 of the metals.", "The remaining notes are on the crystal's structure and ground state.", "The crystal lies 53 meV per atom above another structure of this formula, a measured one (COD 1533864) in space group Pnma.", "The Ru ions lie on a symmetry axis and, by a rough count from the net moment, may have their d level partly filled, and no run started from a Jahn–Teller distortion that alternates from ion to ion. So r²SCAN could have missed a gap that needs such a distortion, or an order of the orbitals or charges.", "The ground state leaves out spin–orbit coupling, which is strong on Ru, and can change or remove the moments, and with them the order and any gap."]}, "run_times": {"this_property": ["r²SCAN single point (10 atoms, 5×5×5 k-mesh, spin-polarised, light settings): 9 s on 4 vCPUs (Intel Xeon).", "r²SCAN single point with exchange couplings (10 atoms, 9×9×9 k-mesh, spin-polarised): 4.8 min on 4 vCPUs (Intel Xeon).", "UppASD, classical Heisenberg Monte Carlo temperature scan with the model's ground state and spin waves (2 spins and 988 couplings per cell, supercells of some thousands of spins): 6.4 min on 2 vCPUs (Intel Xeon).", "Together these used 33 vCPU-minutes."]}}